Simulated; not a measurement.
{"formula": "Ti6RuAs2", "space_group": "P-62m", "property": "Bader charges", "method": {"name": "r²SCAN, with Bader's analysis of the density", "program": "our DFT code", "known_error": "In our tests on over 100 crystals, our DFT code's and VASP's mean charges of an element differed by 0.01 e in the median, and by about 0.3 e at most, in perchlorates, where our DFT code's match a calculation with all the electrons."}, "notes": ["A Bader charge is not an oxidation state: in a salt it's usually smaller, and in an alloy it also counts how the atoms share the space.", "Our own script averages the atoms' charges, and gives any maximum of the density on a bond between two like atoms of a non-metal or metalloid to those atoms.", "Electrons between the atoms, as in an electride, count as an atom's unless the density has a maximum there."], "caution": "The crystal's structure or ground state is in some doubt; see the notes after the results.", "values": {"mean_charges_e": {"Ti": 1.06, "Ru": -2.54, "As": -1.91}, "mean_basin_volumes_Å3": {"Ti": 11.9, "Ru": 25.4, "As": 23.7}}, "structure": {"cell": {"a": 7.044, "c": 3.359}, "sites": [["Ti", "3f", 0.4135, 0, 0], ["Ti", "3g", 0.7409, 0, 0.5], ["Ru", "1a", 0, 0, 0], ["As", "2d", "1/3", "2/3", 0.5]], "relaxed_in": "r²SCAN", "starting_structure": "a calculated one from the Alexandria database"}, "ground_state": {"method": "r²SCAN", "program": "our DFT code", "energy_above_hull_meV_per_atom": 105, "magnetic_order": "ferromagnetic", "kind_of_order_is_decided_in_this_method": false}, "notes_on_the_results": {"notes": ["The remaining notes are on the crystal's structure and ground state.", "The magnetic order is undecided, since the lowest states are too close to rank with confidence. DFT often gives a metal weak moments that the real one lacks, so this one's may not be real."]}, "run_times": {"this_property": ["Our DFT code, r²SCAN single point with Bader charges (9 atoms, 735 k-points, spin-polarised): 3.3 min on 4 vCPUs (Intel Xeon)."]}}